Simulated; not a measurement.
{"series": "Mo(CO)6* + O* → Mo(CO)5* + CO2* on Mo(321)", "what_changes": "the layer that covers the face", "about": "These values are gathered from the members' own records, and the series may have further members that aren't given here. A pair of members is compared in the methods that have both. The methods disagree on it if two put it in opposite orders, each by more than any stated margin, and it's otherwise too close to tell if one is within that margin. Signs are counted likewise. A percentage is null where the mean size is within the margin. Agreement between methods doesn't show that they're right.", "quantities": [{"quantity": "the top above the reactants, in eV", "methods_and_checks": ["Plane-wave PAW DFT. rev-vdW-DF2 made the structures and vibrations, from starts that learned potentials proposed, and r²SCAN+rVV10, optB88-vdW and RPBE are single points on those structures. optB88-vdW is close kin to rev-vdW-DF2, so their agreement shows little. RPBE has no dispersion, so it binds large fragments too weakly, to the slab and to each other. A star marks what is adsorbed. Energies are electronic, with no zero-point energy unless they say so. PET-MAD ran with D3 dispersion. A covered cell keeps its whole layer, and no barrier to getting through that is counted. Against 15 barriers of small molecules on Ru, Rh, Ir and NiAl, derived from measurements (three are those of functionals that match molecular beams, one of them RPBE), the mean absolute error was 0.41 eV (46% of the mean size) in rev-vdW-DF2, 0.50 (55%) in r²SCAN+rVV10, 0.35 (39%) in optB88-vdW and 0.16 (18%) in RPBE. On average rev-vdW-DF2 put the 7 from the gas 0.56 eV (77%) too low, the 5 splittings on the surface 0.29 eV (31%) too low and the 3 recombinations 0.28 eV (22%) too high. In rev-vdW-DF2, 29 differences between them of over 0.2 eV (0.87 on average) were 58% off, and 86% had the right sign. So rev-vdW-DF2 missed our pass mark (0.2 eV and 25%, with differences under 50% off and 85% right in sign). RPBE met it. Trends between faces are barely tested. No measured case had a halogen, a precursor or a large ligand, or was on Mo or a silicide. That check is of clean faces. Among spectators only two values were checked, water's binding among O on Ru and CO's barrier to burning among O on Rh (with 0.44 of a layer, against the measured 0.5), and the mean absolute error was 0.18 eV (20% of the mean size) in rev-vdW-DF2, 0.33 (37%) in r²SCAN+rVV10, 0.18 (21%) in optB88-vdW and 0.27 (30%) in RPBE. These are too few for a pass."], "members": [{"member": "none", "optB88-vdW": 2.17, "RPBE": 2.27}, {"member": "O*, 18 in the cell, or 10.8 a nm²", "note": "Its own record lists doubts.", "rev-vdW-DF2": 3.57, "r²SCAN+rVV10": 3.36, "optB88-vdW": 3.96, "RPBE": 4.87}]}]}